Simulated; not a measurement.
{"conductor": "NiAl (CsCl type)", "grain_boundary": "asymmetric 78.6° tilt boundary about [110], (0 0 1)/(-7 7 2)", "series": ["Asymmetric tilt boundaries about [110] in NiAl (CsCl type)", "The asymmetric 78.6° tilt boundary about [110], (0 0 1)/(-7 7 2) in cubic conductors"], "method_of_the_energies": "Plane-wave PAW DFT in our DFT code, at 0 K, without vibrations or spin–orbit coupling. The periodic cell has 336 atoms, and two boundaries about 24 Å apart, which an inversion makes alike. r²SCAN relaxed its atoms (to 0.015 eV/Å, on a coarser mesh, and without the program's test for saddles) and its third vector. The energies are single points on a mesh of 24 k-points in the whole zone, in a single layer along the normal, with a Gaussian smearing of 0.15 eV extrapolated to none, and with the search for lower electronic states on. Those in PBEsol and RPBE are on r²SCAN's structures, scaled evenly to each method's own bulk volume. The plane waves fade out smoothly around 480 eV in r²SCAN, 450 eV in PBEsol and 450 eV in RPBE. The boundary's energy is the excess over the perfect crystal, strained as each grain is, on the same k-points in the plane, so that much of their error cancels.", "method_of_the_resistance": "Landauer transmission at zero bias between two semi-infinite perfect crystals, from plane-wave PAW DFT in our DFT code, in r²SCAN, PBEsol and LAK (the meta-GGA of Lebeda, Aschebrock and Kümmel), all on one structure. The junction's potential comes from a slab of 389 atoms, with about 15 Å or more of each crystal, k-points that span 38 Å or more, a Gaussian smearing of 0.1 eV and no search for lower electronic states. Each crystal's potential comes from a bulk run of its own. The plane waves fade out smoothly around 480 eV in r²SCAN, 360 eV in PBEsol and 570 eV in LAK. The conductance per area, G, is averaged over the electrons' energies at 300 K, with the atoms at rest, and is summed over 74 inequivalent k-points in r²SCAN, on a fixed mesh of 24×6. With G₁ and G₂ the perfect crystals' ballistic conductances, the specific resistance is 1/G − (1/G₁ + 1/G₂)/2, a formula that takes the arriving electrons' directions to be randomised. 1 fΩ m² is 10⁻¹⁵ Ω m². The junction is one boundary of the periodic cell, cut midway to the next on each side, and not relaxed again. The program's second, refined self-consistent run was left out.", "structure_found_by": "Learned potentials only proposed the structures. 4 independent searches, and one more from their best, made 16,620 trials on the learned NEP89 and PET-MAD-XS, many with annealing, that varied the grains' slide and the boundary's number of atoms, and exchanged unlike atoms, at the crystal's own composition. The learned PET-MAD ranked the best, and another learned potential annealed the lowest again. r²SCAN relaxed 11 candidates, and this is the lowest that ended soundly, as the relaxation's mesh ranked them. No larger repeat was tried, and the search kept the boundary to a layer about 10 Å thick.", "tests": "These tests began from our usual meshes, which have a single layer of k-points along the normal. We tested one randomly drawn high-angle boundary in each of nine conductors, in r²SCAN. Grains about 1.7 times as thick changed the energy by at most 3%. Outside MoSi2, they changed the resistance by 4% in Cu and by under 2% in the rest. In six, 18 Å of each crystal in place of 11, and a finer sum over k-points, each changed the resistance by under 1%. MoSi2's changed by 7% with a longer slab and by 2% with a finer sum. Searches twice as long, from other seeds, changed the energy by at most 1.9% for eight boundaries in elemental metals and eight in compounds, but two of their resistances by 5 and 9%. For one boundary each in CoAl, RhAl, IrAl, NiSi and NiSi2, 22 Å of each crystal in place of 15 changed the resistance by at most 0.4%, though a crystal's potential had strayed by up to 0.5 eV. On 15 ordered grain boundaries in 11 conductors, 25 Å of each crystal in the slab changed the resistance by at most 0.5%. As a second code, SIESTA with TBtrans repeated 21 of our smaller general boundaries and faults in PBEsol, on the same structures and by the same formula. Of those, 9 had guests, and all were drawn at random. Our DFT code's whole resistance differed from SIESTA's by a median 0.9%, and by at most 19%.", "lab_check": "We found no usable measurement of the resistance of a boundary or fault in such a compound. On elemental metals' clean boundaries this method missed its lab check, as in earlier studies, since real polycrystals resisted up to several times as much. These energies haven't been compared with measurements.", "geometry": {"chosen": "As one of a series of tilts about [110], with unlike planes on the two sides.", "lower grain": {"plane": "(0 0 1)", "along_x": "[-1 -1 0]"}, "upper grain": {"plane": "(-7 7 2)", "along_x": "[-1 -1 0]"}, "disorientation_deg": 60.5, "that_smallest_equivalent_rotation's_axis_from_the_boundary's_normal_deg": 51, "within_Brandon's_limit_of": "Σ3, at 8.0° from it", "largest_strain_of_either_grain_in_the_plane_percent": 0.5, "r²SCAN_lattice_constants_A": [2.864, 2.864, 2.864]}, "energy_J_m2": {"r²SCAN": 1.17, "PBEsol": 1.09, "RPBE": 0.96}, "resistance": {"r²SCAN": {"specific_resistance_fOhm_m2": 0.75, "conductance_per_fOhm_m2": 0.5747, "perfect_crystal's_ballistic_conductance_per_fOhm_m2": {"lower grain": 0.978, "upper grain": 1.04}, "percent_of_channels_reflected": {"lower grain": 41.2, "upper grain": 44.9}, "percent_that_must_reflect_for_want_of_a_channel_at_the_same_wavevector_of_this_cell": {"lower grain": 13.0, "upper grain": 19.0}, "change_in_the_resistance_on_every_other_k_point_percent": 1.8}, "PBEsol": {"specific_resistance_fOhm_m2": 0.718, "conductance_per_fOhm_m2": 0.5876, "perfect_crystal's_ballistic_conductance_per_fOhm_m2": {"lower grain": 0.987, "upper grain": 1.05}, "percent_of_channels_reflected": {"lower grain": 40.5, "upper grain": 44.0}, "percent_that_must_reflect_for_want_of_a_channel_at_the_same_wavevector_of_this_cell": {"lower grain": 13.0, "upper grain": 18.0}, "change_in_the_resistance_on_every_other_k_point_percent": -0.5}, "LAK": {"specific_resistance_fOhm_m2": 0.791, "conductance_per_fOhm_m2": 0.5602, "perfect_crystal's_ballistic_conductance_per_fOhm_m2": {"lower grain": 0.972, "upper grain": 1.04}, "percent_of_channels_reflected": {"lower grain": 42.4, "upper grain": 46.2}, "percent_that_must_reflect_for_want_of_a_channel_at_the_same_wavevector_of_this_cell": {"lower grain": 13.0, "upper grain": 19.0}, "change_in_the_resistance_on_every_other_k_point_percent": 2.5}}, "its_range_across_methods_as_percent_of_their_mean": 9.6, "resistivity_that_one_such_boundary_across_a_line_every_10_nm_would_add_uOhm_cm": {"r²SCAN": 7.5, "PBEsol": 7.18, "LAK": 7.91}, "resistance_over_that_of_a_wall_that_scatters_every_electron_at_random": {"r²SCAN": 0.76, "PBEsol": 0.73, "LAK": 0.8}, "copper_by_the_same_methods": {"of": "the same boundary", "specific_resistance_fOhm_m2": {"r²SCAN": 0.153, "PBEsol": 0.153, "LAK": 0.157}, "this_one's_over_that": {"r²SCAN": 4.9, "PBEsol": 4.7, "LAK": 5.0}}, "another_form_of_this_boundary": {"about": "In r²SCAN, the next form, as the relaxation's mesh ranked them.", "energy_J_m2": 1.2, "specific_resistance_fOhm_m2": 0.769}, "the_boundary": {"about": "In r²SCAN, against the perfect crystal with as many atoms. An atom is disturbed if its dozen or so nearest neighbours lie, as a root mean square, over 0.25 Å from their places on either side, where one of the wrong element counts as missing.", "repeat's_area_A2": 82.4, "excess_volume_A3_per_A2": 0.33, "disturbed_atoms_per_nm2": 44.9, "thickness_of_their_layer_A": 6.5, "change_in_pairs_within_2.67_A_per_nm2": {"Al–Al": 4.9, "Al–Ni": -27.9, "Ni–Ni": 13.3}, "shortest_distances_A": {"Al–Al": {"here": 2.52, "in_the_bulk": 2.86}, "Al–Ni": {"here": 2.26, "in_the_bulk": 2.48}, "Ni–Ni": {"here": 2.34, "in_the_bulk": 2.86}}, "roomiest_hole's_distance_to_its_atoms_A": {"here": 2.13, "in_the_bulk": 1.6}}, "structure": {"repeat_in_the_plane_A": [[4.05, 0.0, 0.0], [0.0, 20.3506, 0.0]], "lower_crystal": {"fills_the_heights_below_A": -0.714, "vectors_A": [[-2.025, 2.0351, 0.0], [-2.025, -2.0351, 0.0], [0.0, 0.0, 2.8548]], "atoms_A": [["Ni", 5.063, 5.088, -1.427], ["Al", 3.038, 5.088, 0.0]]}, "atoms_between_A": [["Al", 3.038, 5.071, -0.008], ["Al", 1.013, 3.041, -0.006], ["Al", 1.013, 7.108, -0.005], ["Al", 3.038, 1.014, -0.003], ["Al", 3.038, 9.15, -0.001], ["Al", 1.012, 11.2, 0.001], ["Al", 1.012, 19.336, 0.003], ["Al", 3.037, 13.243, 0.005], ["Al", 3.037, 17.31, 0.006], ["Al", 1.012, 15.28, 0.008], ["Ni", 1.012, 9.141, 1.415], ["Ni", 3.037, 11.187, 1.418], ["Ni", 1.013, 5.071, 1.421], ["Ni", 3.038, 7.098, 1.422], ["Ni", 3.037, 3.044, 1.424], ["Ni", 3.037, 19.349, 1.425], ["Ni", 1.013, 1.02, 1.426], ["Ni", 1.012, 13.237, 1.428], ["Ni", 1.012, 17.323, 1.435], ["Ni", 3.037, 15.285, 1.436], ["Al", 1.012, 11.175, 2.839], ["Al", 3.037, 13.232, 2.84], ["Al", 3.037, 9.128, 2.845], ["Al", 1.012, 15.288, 2.852], ["Al", 1.013, 7.095, 2.853], ["Al", 3.038, 5.064, 2.86], ["Al", 1.013, 3.047, 2.865], ["Al", 3.037, 17.336, 2.866], ["Al", 3.037, 1.029, 2.87], ["Al", 1.012, 19.361, 2.873], ["Ni", 3.037, 11.167, 4.251], ["Ni", 1.012, 13.225, 4.254], ["Ni", 3.036, 15.294, 4.266], ["Ni", 1.012, 9.116, 4.273], ["Ni", 3.038, 7.073, 4.288], ["Ni", 1.012, 5.057, 4.291], ["Ni", 1.012, 17.351, 4.297], ["Ni", 1.012, 1.044, 4.3], ["Ni", 3.038, 3.048, 4.305], ["Ni", 3.037, 19.386, 4.323], ["Al", 3.037, 13.222, 5.646], ["Al", 1.012, 11.159, 5.658], ["Al", 1.011, 15.295, 5.663], ["Al", 3.037, 9.106, 5.684], ["Al", 3.037, 17.358, 5.71], ["Al", 1.013, 7.062, 5.724], ["Al", 1.012, 19.401, 5.758], ["Al", 3.037, 5.047, 5.763], ["Al", 3.037, 1.062, 5.778], ["Al", 1.012, 3.052, 5.777], ["Ni", 1.012, 13.219, 7.046], ["Ni", 3.036, 15.286, 7.058], ["Ni", 3.037, 11.149, 7.071], ["Ni", 1.013, 9.097, 7.107], ["Ni", 1.011, 17.363, 7.128], ["Ni", 3.038, 7.064, 7.16], ["Ni", 3.036, 19.422, 7.218], ["Ni", 1.013, 5.039, 7.233], ["Ni", 1.012, 1.072, 7.256], ["Ni", 3.037, 3.056, 7.273], ["Al", 3.036, 13.197, 8.42], ["Al", 1.012, 15.283, 8.439], ["Al", 1.012, 11.15, 8.451], ["Al", 3.037, 17.355, 8.513], ["Al", 3.037, 9.118, 8.522], ["Al", 1.012, 7.067, 8.59], ["Al", 1.012, 19.409, 8.663], ["Al", 3.037, 5.079, 8.703], ["Al", 3.037, 1.07, 8.736], ["Al", 1.012, 3.055, 8.756], ["Ni", 1.011, 13.184, 9.79], ["Ni", 3.037, 15.245, 9.79], ["Ni", 3.036, 11.148, 9.874], ["Ni", 1.013, 9.147, 9.905], ["Ni", 1.012, 17.318, 9.929], ["Ni", 3.037, 7.183, 10.022], ["Ni", 3.036, 19.37, 10.069], ["Ni", 1.012, 5.041, 10.207], ["Ni", 3.037, 3.088, 10.219], ["Ni", 1.013, 1.064, 10.274], ["Al", 3.036, 13.286, 11.184], ["Al", 1.012, 15.146, 11.201], ["Al", 3.037, 17.182, 11.239], ["Al", 1.011, 11.143, 11.27], ["Al", 1.012, 7.204, 11.357], ["Al", 3.037, 9.213, 11.532], ["Al", 3.037, 5.15, 11.622], ["Al", 1.013, 19.271, 11.64], ["Al", 3.038, 1.075, 11.655], ["Al", 1.012, 3.166, 11.933], ["Ni", 3.034, 11.466, 12.526], ["Ni", 1.011, 13.183, 12.559], ["Ni", 1.013, 16.865, 12.675], ["Ni", 3.036, 15.112, 12.758], ["Ni", 1.011, 5.483, 12.944], ["Ni", 3.038, 7.206, 12.993], ["Ni", 1.013, 1.078, 13.231], ["Al", 1.013, 8.42, 13.673], ["Al", 3.038, 17.448, 13.749], ["Ni", 1.012, 18.893, 13.988], ["Ni", 3.039, 9.672, 14.031], ["Al", 3.037, 20.155, 14.078], ["Al", 1.012, 11.294, 14.086], ["Al", 3.039, 2.391, 14.3], ["Ni", 3.038, 12.98, 14.399], ["Al", 1.013, 14.43, 14.537], ["Al", 3.039, 5.195, 14.586], ["Ni", 1.014, 3.692, 14.615], ["Ni", 1.014, 6.503, 15.209], ["Ni", 3.038, 15.573, 15.266], ["Al", 1.013, 16.998, 15.462], ["Al", 3.039, 7.928, 15.532], ["Ni", 1.013, 9.512, 15.835], ["Ni", 3.038, 18.447, 15.853], ["Al", 3.038, 10.989, 16.048], ["Al", 1.013, 19.812, 16.08], ["Ni", 1.013, 12.403, 16.324], ["Ni", 3.038, 0.768, 16.383], ["Al", 1.013, 2.108, 16.398], ["Ni", 3.038, 3.467, 16.546], ["Al", 3.038, 13.719, 16.735], ["Al", 1.013, 4.818, 16.885], ["Ni", 1.012, 15.128, 17.031], ["Ni", 3.039, 6.172, 17.135], ["Al", 3.038, 16.559, 17.433], ["Al", 1.013, 7.639, 17.451], ["Ni", 3.037, 9.124, 17.725], ["Ni", 1.013, 17.969, 17.727], ["Al", 1.013, 10.532, 18.052], ["Al", 3.037, 19.352, 18.065], ["Ni", 1.012, 0.445, 18.27], ["Ni", 3.038, 11.914, 18.392], ["Al", 3.037, 1.812, 18.515], ["Al", 1.013, 13.306, 18.692], ["Ni", 1.012, 3.148, 18.711], ["Al", 3.037, 4.507, 18.931], ["Ni", 3.037, 14.7, 19.011], ["Ni", 1.012, 5.876, 19.182], ["Al", 1.012, 16.115, 19.347], ["Al", 3.037, 7.282, 19.43], ["Ni", 3.036, 17.522, 19.687], ["Ni", 1.013, 8.674, 19.722], ["Al", 1.011, 18.946, 19.976], ["Al", 3.037, 10.077, 20.042], ["Ni", 3.036, 0.022, 20.242], ["Ni", 1.011, 11.484, 20.361], ["Al", 1.011, 1.395, 20.511], ["Al", 3.037, 12.891, 20.679], ["Ni", 3.035, 2.775, 20.768], ["Al", 1.011, 4.144, 20.974], ["Ni", 1.012, 14.292, 20.992], ["Ni", 3.036, 5.515, 21.216], ["Al", 3.036, 15.699, 21.313], ["Al", 1.011, 6.899, 21.463], ["Ni", 1.011, 17.117, 21.626], ["Ni", 3.036, 8.27, 21.741], ["Al", 3.036, 18.54, 21.928], ["Al", 1.011, 9.669, 22.03], ["Ni", 1.011, 19.947, 22.221], ["Ni", 3.037, 11.067, 22.335], ["Al", 3.036, 0.982, 22.5], ["Al", 1.011, 12.479, 22.648], ["Ni", 1.011, 2.379, 22.759], ["Ni", 3.036, 13.886, 22.97], ["Al", 3.036, 3.755, 23.007], ["Ni", 1.011, 5.127, 23.24], ["Al", 1.011, 15.301, 23.273], ["Al", 3.036, 6.501, 23.49], ["Ni", 3.036, 16.719, 23.585], ["Ni", 1.011, 7.874, 23.754], ["Al", 1.01, 18.133, 23.891], ["Al", 3.035, 9.271, 24.026], ["Ni", 3.035, 19.54, 24.205]], "upper_crystal": {"fills_the_heights_above_A": 24.257, "vectors_A": [[-4.05, 0.0, 0.0], [0.0, -20.3506, 0.0], [2.025, -8.7791, 0.2842]], "atoms_A": [["Ni", 3.035, 19.492, 24.115], ["Al", 1.01, 20.888, 24.399]]}}, "run_times": ["r²SCAN relaxation of the bulk, in our DFT code (2 atoms): 6 s on 16 vCPUs (AMD EPYC).", "r²SCAN relaxation of the two strained crystals, in our DFT code (2 atoms): 18 s on one H100.", "search for the boundary's low forms, on the learned potentials NEP89, PET-MAD-XS and PET-MAD, 5 runs: 10,371 to 10,463 s each on 32 vCPUs (AMD EPYC).", "anneals by molecular dynamics, and relaxations with a learned potential, and not DFT, 3 runs (332 to 340 atoms): 609 to 783 s each on one shared H100.", "r²SCAN relaxation of a form of the boundary, in our DFT code, 11 runs (332 to 360 atoms): 16 to 23 s each on one H100.", "r²SCAN single points of the grains' perfect crystals, in our DFT code, 2 runs (2 atoms): 12 s each on one H100.", "r²SCAN single point of the bicrystal, in our DFT code, 2 runs (336 to 340 atoms): 102 to 119 s each on one H100.", "PBEsol relaxation of the bulk, in our DFT code (2 atoms): 6 s on 16 vCPUs (AMD EPYC).", "PBEsol single point of the bicrystal, in our DFT code (336 atoms): 45 s on one H100.", "PBEsol single points of the grains' perfect crystals, in our DFT code (2 atoms): 21 s on one H100.", "RPBE relaxation of the bulk, in our DFT code (2 atoms): 6 s on 16 vCPUs (AMD EPYC).", "RPBE single point of the bicrystal, in our DFT code (336 atoms): 47 s on one H100.", "RPBE single points of the grains' perfect crystals, in our DFT code (2 atoms): 16 s on one H100.", "r²SCAN transmission in our DFT code, 2 runs (389 to 391 atoms): 249 to 255 s each on one H100.", "PBEsol transmission in our DFT code (389 atoms): 184 s on one H100.", "LAK transmission in our DFT code (389 atoms): 269 s on one H100."]}